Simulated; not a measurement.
{"formula": "CdSnP2", "space_group": "I-42d", "property": "vacancy", "of": {"defect": "Sn vacancy", "ends_as": "P on Sn's site beside a vacancy of P", "charge": 0}, "method": {"name": "r²SCAN+rVV10 supercell, relaxed in a fixed cell", "program": "dft", "known_error": "In 25 pure metals the vacancy's energy was 0.3 eV from the measured one on average and up to 1.1 eV off, and five vacancies other than O's in compounds with a gap were 0.2 to 1.1 eV too low; no alloy or metallic compound was checked, and of magnetic compounds only two oxides, whose O vacancies were 0.3 and 0.9 eV too high."}, "notes": ["It is in a supercell of 64 atoms that repeats every 11.8 Å.", "In the compound the chemical potential of Sn is at most its element's, and wherever it is lower, the vacancy costs less by as much.", "Only the neutral defect was calculated, though in a crystal with a gap a charged one may cost less.", "The values leave out spin–orbit coupling."], "caution": "Some of these results are doubtful; see the notes after them.", "values": {"formation_energy_with_its_atom_put_in_its_element_eV": 1.98, "element_as": "grey Sn (space group Fd-3m)", "change_of_net_moment_muB": 0.0}, "structure": {"cell": {"a": 5.91, "c": 11.553}, "sites": [["Cd", "4a", 0, 0, 0], ["Sn", "4b", 0, 0, 0.5], ["P", "8d", 0.2571, 0.25, 0.125]], "relaxed_in": "r²SCAN+rVV10", "starting_structure": "a calculated one from the Materials Project"}, "ground_state": {"method": "r²SCAN+rVV10", "program": "dft", "energy_above_hull_meV_per_atom": 0, "magnetic_order": "none"}, "notes_on_the_results": {"notes": ["With no atom moved, it would take 5.44 eV in a run without spin, and perhaps far less with spin.", "Relaxing moves the nearest atoms: 4 P by 0.19 to 2.43 Å inwards. One P atom moves into the empty site and leaves its own, so the defect is an antisite beside a vacancy of P. The distances that shorten by 0.4 Å or more, to under 3.6 Å, are 3 P–P from 4.11 to 2.25 Å and 1 P–P from 4.10 to 3.55 Å.", "The crystal's gap in r²SCAN+rVV10 is 0.81 eV, and the vacancy leaves no level deep in it, and no free electrons or holes.", "A learned potential (PET-OMat) gave DFT its first guess. It also pushed the atoms around this vacancy to look for other minima, and the lowest that it reached in that way led DFT to the form that counts. Such a search can miss a still lower one. Four further starting structures for DFT had a new bond or two between the vacancy's anions. Those gave no clearly lower form. Also relaxed: the same site from the undistorted crystal, 2.02 eV higher (its largest move is P's 0.93 Å and its shortest new contact is P–P at 2.27 Å); the same site from a starting structure with bonded anions, 3.31 eV higher (its largest move is P's 1.16 Å and its shortest new contact is P–P at 2.20 Å).", "The remaining notes are on the crystal's structure and ground state.", "At its size, the gap in r²SCAN+rVV10 is typically 20 to 40% too narrow, by our tests, and can be under half the real one."]}, "run_times": {"this_property": ["The learned potential PET-OMat, relaxations of a supercell with a vacancy (63 atoms, 1 defect position): 94 s on 16 vCPUs (AMD EPYC).", "r²SCAN+rVV10 relaxation in a fixed cell, 7 runs (9 k-points): from 53 s (63 atoms, 6 steps) to 3.6 min (63 atoms, 19 steps) on 16 vCPUs (AMD EPYC), summing to 12 min.", "r²SCAN+rVV10 single point, 14 runs (63 atoms): from 25 s (9 k-points) to 1.9 min (32 k-points) on 16 vCPUs, summing to 16 min.", "r²SCAN+rVV10 single point (8 atoms, 72 k-points): 6 s on 4 vCPUs (AMD EPYC).", "Together these used 7.8 vCPU-hours.", "Its runs, timed or not, include those on the perfect crystal, but not any shared ones behind its element's energy."]}}